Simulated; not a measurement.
{"formula": "Rb2ScGaBr6", "space_group": "R-3", "property": "band gap", "method": {"name": "HSE06, without phonons or spin–orbit coupling, but for the values that name the coupling", "program": "dft", "known_error": "In our tests on 31 oxides and halides of Zn, Cd, Ga, In, Ge, Sn or Sb, HSE06's gap was nearly always narrower than the measured one, by 0.55 eV on average."}, "notes": ["Coordinates of k are in the reciprocal axes of the conventional cell."], "structure": {"cell": {"a": 7.987, "c": 18.179}, "sites": [["Rb", "6c", 0, 0, 0.251], ["Sc", "3a", 0, 0, 0], ["Ga", "3b", 0, 0, 0.5], ["Br", "18f", 0.0297, 0.4442, 0.7496]], "relaxed_in": "r²SCAN+rVV10", "starting_structure": "a calculated one from the Open Quantum Materials Database"}, "values": {"band_gap_eV": 3.35, "gap_type": "direct", "valence_top_at": "zone-boundary point k = (0.5, 0, 0.5)", "conduction_bottom_at": "zone-boundary point k = (0.5, 0, 0.5)", "least_direct_gap_eV": 3.35, "band_gap_with_spin_orbit_eV": 3.33}, "ground_state": {"method": "r²SCAN+rVV10", "program": "dft", "energy_above_hull_meV_per_atom": 60, "band_gap_eV": 2.59, "magnetic_order": "none"}, "notes_on_the_results": {"notes": ["The gap with spin–orbit coupling is HSE06's, less the 0.02 eV that the coupling takes from the gap in r²SCAN on this structure."]}, "run_times": {"this_property": ["HSE06 single point with band energies (10 atoms, 3×3×3 k-mesh, bands at 3 k-points): 17 s on 16 vCPUs (Intel Xeon).", "r²SCAN single point, 2 runs (10 atoms): 5 s (3×3×3 k-mesh) and 8 s (5×5×5 k-mesh) on 4 vCPUs (AMD EPYC).", "r²SCAN single point with band energies, 2 runs (10 atoms, 3×3×3 k-mesh): 14 s (bands at 27 k-points) and 18 s (bands at 47 k-points) on 4 vCPUs (Intel Xeon).", "r²SCAN+SOC single point with band energies (10 atoms, 3×3×3 k-mesh, with a search for the band edges over many further k-points): 6 s on 16 vCPUs (Intel Xeon).", "Together these used 9.1 vCPU-minutes.", "Of these, the runs added for a study of the band edges with spin–orbit coupling (methods run: r²SCAN, r²SCAN+SOC) used 4.6 vCPU-minutes.", "A calculation may also rest on runs that weren't added for it."]}}